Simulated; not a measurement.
{"formula": "AgSF", "space_group": "P-1", "property": "electric field gradients and quadrupole couplings", "method": {"name": "r²SCAN", "program": "dft", "known_error": "In our tests on 74 crystals, 83 quadrupole couplings of various elements lay typically 10% from the measured ones, and within 25% four times in five, though small ones can be far off."}, "notes": ["The gradients are for atoms at rest. Vzz is the tensor's principal value of largest size. A coupling is the size of eQVzz/h, for the isotope's tabulated quadrupole moment Q (Stone, IAEA, INDC(NDS)-0833, 2021).", "The remaining notes are on the crystal's structure and ground state.", "r²SCAN puts Cu's and Ag's filled d levels too high, so such a compound's gap is typically 1 to 2 eV too narrow, and can close."], "caution": "Some of these results are doubtful; see the notes after them.", "structure": {"cell": {"a": 4.352, "b": 4.308, "c": 6.1, "alpha": 92.39, "beta": 94.55, "gamma": 115.51}, "sites": [["Ag", "2i", 0.1503, 0.3326, 0.2772], ["S", "2i", 0.2799, 0.8921, 0.0582], ["F", "2i", 0.2265, 0.3788, 0.6436]], "relaxed_in": "r²SCAN", "starting_structure": "a calculated one from the Alexandria database"}, "values": {"sites": {"Ag": {"Vzz_1e21_V_per_m2": -6.0, "asymmetry": 0.68}, "S": {"Vzz_1e21_V_per_m2": 10.9, "asymmetry": 0.07, "Vzz_axis": "towards a neighbouring S", "isotope": "33S", "quadrupole_coupling_size_MHz": 18.2, "highest_NQR_line_MHz": 9.12}, "F": {"Vzz_1e21_V_per_m2": -3.24, "asymmetry": 0.2}}}, "ground_state": {"method": "r²SCAN", "program": "dft", "energy_above_hull_meV_per_atom": 76, "magnetic_order": "none"}, "notes_on_the_results": {"notes": ["By Löwdin's projections, S's p orbital along the axis of Vzz holds 1.10 electrons, and the two across it 1.53 each on average. These counts move charge from anions to cations, so they compare only between sites with like neighbours, and to about 0.03 electron. In our tests such counts followed large changes of a gradient, but not always those of about 10%.", "At Ag and F, a coarser mesh of k-points may change the gradient by up to a quarter, or by 0.04 × 10²¹ V/m² where it is small."]}, "run_times": {"this_property": ["r²SCAN single point with electric field gradients, 2 runs (6 atoms): 18 s (2,025 k-points) and 36 s (4,104 k-points) on 16 vCPUs (AMD EPYC).", "r²SCAN single point (6 atoms, 880 k-points): 12 s on 16 vCPUs (AMD EPYC).", "Together these used 18 vCPU-minutes."]}}